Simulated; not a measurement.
{"formula": "La2Hf2O7", "space_group": "Fd-3m", "property": "the optical frequencies, with the atoms that move in each", "method": {"name": "lattice dynamics at Γ, starting from the crystal as relaxed in LDA", "program": "our DFT code", "run_in": "LDA", "as_run": ["Our DFT code calculated the vibrations at Γ by perturbation theory in LDA, for the relaxed crystal."], "in_general": "The harmonic frequencies at the zone centre of the primitive cell are calculated in the ground state's own method and magnetic order, for a metal or an insulator. They leave out the longitudinal shift, anharmonicity and the rest of the zone, so they can't show that a crystal is stable. Against 15 or more crystals' measurements, r²SCAN's and HSE06's highest frequency was typically 2 or 3% off, more if soft. Our DFT code gives the force constants, or VASP the forces on displaced atoms, from which our own scripts take them. The scripts impose the crystal's symmetry and the acoustic sum rule, and find the modes."}, "notes": ["Our DFT code calculated the vibrations at Γ by perturbation theory in LDA, for the relaxed crystal."], "structure": {"origin_choice": 2, "cell": {"a": 10.621}, "sites": [["La", "16c", 0, 0, 0], ["Hf", "16d", 0.5, 0.5, 0.5], ["O", "8a", 0.125, 0.125, 0.125], ["O", "48f", 0.4183, 0.125, 0.125]], "relaxed_in": "LDA", "starting_structure": "a calculated one from the Materials Project"}, "values": {"lowest_optical_vibration_at_Γ_in_cm⁻¹": 61, "highest_vibration_at_Γ_without_the_longitudinal_shift_in_cm⁻¹": 764}, "notes_on_the_results": {"notes": ["Optical vibrations at Γ in cm⁻¹, each with the element that has the largest share of its kinetic energy: 61 (×3, 96% La), 88 (×3, 52% Hf), 89 (×2, 48% La), 105 (×3, 93% Hf), 136 (×2, 44% La), 139 (×3, 83% La), 168 (×3, 54% Hf), 206 (98% Hf), 230 (×3, 98% O), 252 (×3, 100% O), 266 (83% La), 282 (×3, 98% O), 298 (×3, 56% O), 311 (×3, 100% O), 321 (×2, 50% O), 325 (×2, 100% O), 353 (85% O), 370 (×3, 91% O), 397 (×3, 100% O), 491 (100% O), 505 (×3, 96% O), 519 (×3, 100% O), 575 (×3, 99% O), 597 (×3, 100% O), 764 (×3, 100% O). In a polar crystal these are the transverse frequencies.", "Each element's frequency in cm⁻¹, if one of its atoms moved in every primitive cell, all in step, with the other atoms held, as a root mean square over sites and directions: La 151, Hf 175 and O 434. The root mean square of all the frequencies at Γ, with the three acoustic ones as zero, is 360 cm⁻¹."]}, "run_times": {"this_calculation": ["Our DFT code, LDA DFPT Γ-point phonons with their ground state (22 atoms, 3×3×3 k-mesh): 35 s on 16 vCPUs (AMD EPYC)."]}}